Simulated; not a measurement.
{"formula": "Pb3(AsO4)2", "space_group": "P2_1/c", "property": "refractive index and optical absorption", "method": {"name": "r²SCAN by independent particles, moved to HSE06's gap, without excitons, local fields, phonons or spin–orbit coupling", "program": "dft", "known_error": "In our tests on 54 crystals with direct gaps over 1.2 eV, it missed the refractive index measured below the gap by 3% on average, while Abbe numbers were about a quarter too high, and absorption near the edge was often only half the measured."}, "notes": ["If p, d or f levels of Pb form a band edge, spin–orbit coupling mixes them, which can brighten a weak or forbidden transition, though not one that parity forbids.", "The onsets share the error of HSE06's gap. In our tests on 56 compounds of Tl, Pb or Bi, HSE06 without spin–orbit coupling missed the measured gap by 0.5 eV on average, and was usually too wide.", "Coordinates of k are in the reciprocal axes of the conventional cell.", "The remaining notes are on the crystal's structure and ground state.", "The gap in r²SCAN is typically 20 to 30% too narrow, by our tests.", "With spin–orbit coupling a gap in r²SCAN is usually too narrow, so it needn't be nearer the real one than the gap without."], "caution": "Some of these results are doubtful; see the notes after them.", "structure": {"cell": {"a": 7.511, "b": 6.221, "c": 9.434, "beta": 114.78}, "sites": [["Pb", "2a", 0, 0, 0], ["Pb", "4e", 0.3776, 0.0882, 0.7873], ["As", "4e", 0.2028, 0.5181, 0.9026], ["O", "4e", 0.0359, 0.0354, 0.7203], ["O", "4e", 0.255, 0.201, 0.5233], ["O", "4e", 0.2799, 0.7378, 0.0162], ["O", "4e", 0.3195, 0.0306, 0.2844]], "relaxed_in": "r²SCAN", "starting_structure": "a measured one from the Crystallography Open Database"}, "values": {"refractive_index_at_long_wavelengths": 2.06, "electronic_permittivity": 4.24, "refractive_index_at_589_nm": 2.11, "refractive_index_at_589_nm_by_polarisation": {"along b": 2.09, "at 28° from a": 2.11, "at 53° from c": 2.14}, "birefringence_at_long_wavelengths": 0.045, "birefringence_at_589_nm": 0.049, "abbe_number": 27, "onset_of_direct_absorption_at_1_per_μm_eV": 4.76, "onset_above_band_gap_eV": 0.04, "onset_of_direct_absorption_at_10_per_μm_eV": 4.84, "direct_absorption_at_589_nm_per_μm": 0, "efficiency_of_an_ideal_solar_cell_0.5_μm_thick_by_direct_absorption_percent": 0.0}, "measured": ["Measured: refractive index 2.14 (at 589 nm)."], "ground_state": {"method": "r²SCAN", "program": "dft", "energy_above_hull_meV_per_atom": 0, "magnetic_order": "none"}, "notes_on_the_results": {"notes": ["Every transition is moved up by 0.79 eV, which makes the least direct gap 4.74 eV, as in HSE06. That is also its band gap, to within 0.02 eV.", "The transition across r²SCAN's least direct gap, at a point near k = (0.5, 0.44, 0), is weak: its Kane energy 2|p|²/m is 0.33 eV, as a mean over polarisations. That is summed over the 2 transitions within about 0.03 eV of the lowest. The first transition at that point whose mean Kane energy is 1 eV or more lies 0.53 eV higher.", "The polarisations' onsets lie close together: their spread, from where one reaches 1 per μm to where all do, is 0.06 eV.", "Up to 12 eV, the mean ε₂, smoothed, has a peak of 5.7 at 7.0 eV.", "Spin–orbit coupling, which is left out, narrows the least direct gap by 0.30 eV, and may move the onsets by as much."]}, "run_times": {"this_property": ["HSE06 single point with band energies (26 atoms, 18 k-points, bands at 10 k-points): 53 s on 16 vCPUs (AMD EPYC).", "r²SCAN single point with independent-particle optics (26 atoms, 48 k-points, 83 empty bands): 21 min on 4 vCPUs (AMD EPYC).", "r²SCAN single point with independent-particle optics (26 atoms, 48 k-points, 1 k-point for the optics, 47 empty bands): 20 s on 16 vCPUs (AMD EPYC).", "Together these used 1.7 vCPU-hours."]}}